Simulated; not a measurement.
{"material": "amorphous Al₀.₈Zr₀.₂O₁.₆ on 4H-SiC", "family": "amorphous insulators on GaN and silicon carbide", "design": {"channel": "4H-SiC", "host": "Al", "guest": "Zr", "share": 0.2, "nitrogen": 0}, "what": "one cell of amorphous Al₀.₈Zr₀.₂O₁.₆", "formula": "Al36Zr9O72", "method": "Quenched from the melt with the learned potential PET-MAD, which also gave the vibrations, and relaxed with its cell in r²SCAN (our DFT code). The gap with vibrations is from one snapshot, so its difference from the gap at rest is noisy. A gap is at Γ. It passes over one filled level for every 20 anions, and up to as many empty ones that are spread over fewer than ten atoms. Our DFT code is version 0.2.0, and VASP is version 6.6.1, in our patched build r10. PET-MAD gives forces in two ways, as the gradient of its energy and by a quicker direct prediction, which needn't agree with it. This cell was quenched with the gradient, and the glasses in the method's own check against measurements with the direct forces. The optical permittivity is from r²SCAN in VASP.", "check_against_measurements": {"summary": "Barriers for holes were compared with 18 photoemission values from three groups, mostly of simple oxides on GaN. A change of insulator within one group's values was 0.63 eV off, against 1.03 eV for predicting no change, but among the metal oxides alone it was hardly better than predicting no change. Barriers for electrons failed the same check (1.6 eV off, no better than no change), and oxynitrides, the interface's own dipole and the other properties are unchecked.", "properties": {"barrier for holes": {"bar": "missed, with an error in a change of 0.63 eV, where 0.5 was allowed and predicting no change gives 1.03", "least_change_taken_as_resolved": "0.65 eV"}}, "failed": {"barrier for electrons": "an error in a change of 1.63 eV, against a bar of 0.50 and 1.60 for predicting no change"}}, "known_limit": "Against 12 measured cases on GaN and SiC, ten of this method's conduction edges were within about 0.8 eV, as often high as low. MgO's was about 3 eV too low, and that of an oxide of Al and Ti 1.5 eV too high. So a change in the barrier for electrons between insulators was no better than predicting none.", "caveats": ["By our own rule, a cell is partly crystallised if its cations' strongest Bragg peak is over half a perfect crystal's. Glassy ones have 0.15 to 0.4 of it, and some lie between.", "The hybrid's gaps of these glasses can miss those of real films by about 2 eV either way. Silica's is 9.9 eV against a measured 8.9 (Afanas'ev and Stesmans, 2000), and MgO's barriers on GaN are 2.3 eV for holes and 0.1 for electrons, against a measured 1.2 and 2.8 (Supardan and colleagues, 2019)."], "quench_ps": 14.4, "partly_crystallised": false, "density_g_cm3": 3.552, "optical_permittivity_zz": 3.06, "gap_ev": {"r2scan": 4.706, "hse06": 5.824, "dielectric_dependent_pbe0": 7.338, "dielectric_dependent_pbe0_with_vibrations": 7.202}, "cations": {"Al": {"anions_around": 4.5, "median_bond_angstrom": 1.802}, "Zr": {"anions_around": 6.333, "median_bond_angstrom": 2.15}}, "largest_force_left_ev_angstrom": 0.022, "structure_from_learned_potential": {"lattice_angstrom": [[11.148, 0.0, 0.0], [0.0, 11.148, 0.0], [0.0, 0.0, 11.148]], "sites_fractional": [["O", 0.7893, 0.7497, 0.0174], ["Al", 0.0323, 0.0281, 0.9567], ["O", 0.5297, 0.3238, 0.7961], ["O", 0.9888, 0.5115, 0.6903], ["Al", 0.0707, 0.8846, 0.1964], ["O", 0.0919, 0.181, 0.9774], ["Al", 0.4423, 0.1975, 0.7519], ["O", 0.885, 0.3589, 0.8857], ["O", 0.9522, 0.0828, 0.4998], ["Al", 0.8691, 0.8807, 0.7515], ["O", 0.5592, 0.8528, 0.6234], ["O", 0.7242, 0.1828, 0.811], ["O", 0.0193, 0.0135, 0.1128], ["O", 0.1711, 0.7487, 0.2789], ["O", 0.3916, 0.672, 0.6107], ["O", 0.156, 0.1089, 0.5924], ["O", 0.7656, 0.9435, 0.1795], ["O", 0.4952, 0.3814, 0.0989], ["Al", 0.2412, 0.127, 0.2547], ["Al", 0.1011, 0.8419, 0.7745], ["O", 0.308, 0.1648, 0.8319], ["O", 0.7099, 0.2687, 0.5674], ["O", 0.1544, 0.3014, 0.4751], ["O", 0.7522, 0.9674, 0.67], ["O", 0.3986, 0.2262, 0.6027], ["Al", 0.1147, 0.5861, 0.6336], ["Zr", 0.4883, 0.6763, 0.2056], ["O", 0.8024, 0.7449, 0.6727], ["Al", 0.7448, 0.1071, 0.1663], ["Al", 0.2732, 0.8535, 0.3489], ["O", 0.3832, 0.8291, 0.2242], ["Al", 0.3367, 0.6987, 0.7547], ["O", 0.6212, 0.6928, 0.4853], ["Al", 0.6316, 0.3942, 0.2215], ["Al", 0.4454, 0.9384, 0.1347], ["O", 0.9364, 0.3317, 0.443], ["O", 0.6766, 0.0464, 0.0163], ["Al", 0.7032, 0.8087, 0.5651], ["O", 0.148, 0.3743, 0.8157], ["Zr", 0.169, 0.6072, 0.1574], ["O", 0.4892, 0.0457, 0.7679], ["O", 0.2202, 0.4306, 0.2278], ["O", 0.189, 0.5646, 0.4971], ["Al", 0.874, 0.6123, 0.6155], ["O", 0.5727, 0.1078, 0.4728], ["Al", 0.4575, 0.0382, 0.3974], ["O", 0.3543, 0.5813, 0.1303], ["Al", 0.4754, 0.7662, 0.5115], ["O", 0.2055, 0.9725, 0.2503], ["Al", 0.6091, 0.947, 0.7396], ["Al", 0.7355, 0.5884, 0.0132], ["O", 0.7766, 0.4787, 0.6277], ["O", 0.5717, 0.5383, 0.2711], ["O", 0.7521, 0.9003, 0.441], ["O", 0.1442, 0.8697, 0.4615], ["Al", 0.0712, 0.9821, 0.5464], ["Al", 0.2105, 0.2599, 0.9082], ["O", 0.9518, 0.8339, 0.3024], ["O", 0.3836, 0.5576, 0.8481], ["O", 0.4162, 0.7942, 0.8596], ["O", 0.437, 0.4449, 0.5124], ["O", 0.2505, 0.8382, 0.7277], ["Al", 0.4939, 0.2081, 0.1903], ["Zr", 0.5056, 0.455, 0.9279], ["O", 0.3675, 0.9911, 0.014], ["O", 0.4021, 0.8999, 0.4445], ["O", 0.8517, 0.6224, 0.4496], ["Zr", 0.3285, 0.9694, 0.8485], ["O", 0.897, 0.5624, 0.9973], ["O", 0.0358, 0.5574, 0.2852], ["Al", 0.3369, 0.3876, 0.1322], ["Al", 0.5452, 0.7658, 0.937], ["Al", 0.7101, 0.8908, 0.0374], ["O", 0.9732, 0.776, 0.8436], ["O", 0.0063, 0.92, 0.675], ["O", 0.9494, 0.2682, 0.6755], ["O", 0.7043, 0.7172, 0.2634], ["O", 0.9813, 0.3494, 0.1465], ["O", 0.0544, 0.7648, 0.0883], ["Al", 0.2641, 0.1981, 0.5241], ["Al", 0.8019, 0.3856, 0.4999], ["Al", 0.6974, 0.6004, 0.375], ["Zr", 0.7645, 0.0829, 0.4838], ["O", 0.4899, 0.0513, 0.2371], ["O", 0.1453, 0.9536, 0.8836], ["O", 0.573, 0.6258, 0.0099], ["Zr", 0.034, 0.7039, 0.4052], ["O", 0.6801, 0.4861, 0.8789], ["O", 0.6521, 0.86, 0.8685], ["O", 0.8921, 0.999, 0.8833], ["O", 0.14, 0.5664, 0.9911], ["O", 0.7401, 0.4549, 0.1121], ["O", 0.0172, 0.6993, 0.5857], ["O", 0.8589, 0.1738, 0.0629], ["Al", 0.9471, 0.7115, 0.986], ["Al", 0.0219, 0.2238, 0.5436], ["Al", 0.7886, 0.1128, 0.93], ["Al", 0.997, 0.3774, 0.7728], ["O", 0.3247, 0.1313, 0.3932], ["O", 0.5062, 0.3058, 0.3154], ["O", 0.6469, 0.2339, 0.1627], ["O", 0.5575, 0.8378, 0.0808], ["O", 0.1029, 0.2001, 0.2521], ["O", 0.1971, 0.6158, 0.7604], ["O", 0.7846, 0.1279, 0.3217], ["Al", 0.7919, 0.8436, 0.2955], ["Al", 0.2282, 0.5053, 0.8788], ["O", 0.2996, 0.3778, 0.9746], ["O", 0.3356, 0.2206, 0.1603], ["Al", 0.8807, 0.4099, 0.0417], ["Zr", 0.5365, 0.306, 0.487], ["Al", 0.3482, 0.5698, 0.4931], ["Al", 0.0091, 0.1877, 0.1223], ["Zr", 0.7336, 0.348, 0.7636], ["Zr", 0.0688, 0.3769, 0.3171], ["O", 0.399, 0.6758, 0.385], ["O", 0.7069, 0.4275, 0.3829]]}, "structure_after_r2scan": {"lattice_angstrom": [[11.176, -0.113, 0.036], [-0.113, 11.074, 0.003], [0.036, 0.003, 11.124]], "sites_fractional": [["O", 0.7897, 0.7511, 0.0193], ["Al", 0.032, 0.0283, 0.9556], ["O", 0.5315, 0.3241, 0.7947], ["O", 0.9878, 0.5099, 0.6919], ["Al", 0.0693, 0.8861, 0.195], ["O", 0.0914, 0.1821, 0.9774], ["Al", 0.4429, 0.1972, 0.7497], ["O", 0.8841, 0.3573, 0.8875], ["O", 0.9538, 0.0834, 0.4975], ["Al", 0.8686, 0.8822, 0.7522], ["O", 0.5592, 0.8547, 0.623], ["O", 0.7216, 0.179, 0.8107], ["O", 0.0169, 0.0131, 0.1117], ["O", 0.1709, 0.7467, 0.2812], ["O", 0.3903, 0.6715, 0.6093], ["O", 0.156, 0.1104, 0.5945], ["O", 0.7638, 0.9448, 0.1812], ["O", 0.4961, 0.3784, 0.0961], ["Al", 0.2391, 0.1282, 0.2543], ["Al", 0.1001, 0.8432, 0.7725], ["O", 0.3089, 0.1654, 0.8311], ["O", 0.7118, 0.2678, 0.5693], ["O", 0.1564, 0.3008, 0.4735], ["O", 0.7531, 0.9671, 0.6691], ["O", 0.4004, 0.2246, 0.6008], ["Al", 0.1146, 0.5846, 0.6338], ["Zr", 0.4899, 0.6758, 0.2081], ["O", 0.8029, 0.7454, 0.6724], ["Al", 0.7433, 0.1087, 0.1674], ["Al", 0.271, 0.8564, 0.3475], ["O", 0.3799, 0.8257, 0.2225], ["Al", 0.3359, 0.6996, 0.7534], ["O", 0.6217, 0.692, 0.4883], ["Al", 0.6314, 0.3936, 0.2202], ["Al", 0.4437, 0.937, 0.1336], ["O", 0.9372, 0.334, 0.4474], ["O", 0.6758, 0.0466, 0.0176], ["Al", 0.7036, 0.8107, 0.5673], ["O", 0.1491, 0.3734, 0.8152], ["Zr", 0.1709, 0.6066, 0.1581], ["O", 0.4898, 0.0463, 0.767], ["O", 0.221, 0.431, 0.2301], ["O", 0.1887, 0.5623, 0.497], ["Al", 0.8745, 0.6127, 0.6172], ["O", 0.5738, 0.1095, 0.4703], ["Al", 0.4566, 0.0404, 0.3963], ["O", 0.3576, 0.5758, 0.1299], ["Al", 0.4766, 0.7661, 0.5104], ["O", 0.2043, 0.9723, 0.2472], ["Al", 0.6095, 0.9494, 0.7403], ["Al", 0.7358, 0.5881, 0.0126], ["O", 0.7758, 0.4791, 0.6302], ["O", 0.5731, 0.5362, 0.2701], ["O", 0.7533, 0.9015, 0.4414], ["O", 0.1435, 0.8719, 0.4605], ["Al", 0.0708, 0.9838, 0.5453], ["Al", 0.2117, 0.2594, 0.9073], ["O", 0.9514, 0.8331, 0.3014], ["O", 0.3845, 0.5586, 0.8457], ["O", 0.4159, 0.7946, 0.8588], ["O", 0.4367, 0.4432, 0.5122], ["O", 0.2496, 0.8381, 0.7269], ["Al", 0.492, 0.2096, 0.1859], ["Zr", 0.5042, 0.4555, 0.9262], ["O", 0.3676, 0.9902, 0.0135], ["O", 0.4023, 0.8986, 0.4421], ["O", 0.8513, 0.6203, 0.4498], ["Zr", 0.3282, 0.9691, 0.848], ["O", 0.8974, 0.5639, 0.9958], ["O", 0.0353, 0.5562, 0.2845], ["Al", 0.3379, 0.3915, 0.1327], ["Al", 0.5436, 0.765, 0.9362], ["Al", 0.7093, 0.8911, 0.0388], ["O", 0.9722, 0.7771, 0.8439], ["O", 0.0057, 0.9208, 0.6743], ["O", 0.9521, 0.2642, 0.6786], ["O", 0.7022, 0.7185, 0.2651], ["O", 0.9825, 0.3506, 0.1468], ["O", 0.0571, 0.7649, 0.0881], ["Al", 0.2652, 0.1991, 0.5236], ["Al", 0.8027, 0.3879, 0.5016], ["Al", 0.6952, 0.6001, 0.3764], ["Zr", 0.7657, 0.0862, 0.4842], ["O", 0.4876, 0.0519, 0.2354], ["O", 0.1445, 0.9547, 0.8825], ["O", 0.5734, 0.6248, 0.0081], ["Zr", 0.0328, 0.7032, 0.4048], ["O", 0.681, 0.4847, 0.8813], ["O", 0.6521, 0.8609, 0.8686], ["O", 0.8911, 0.9998, 0.8833], ["O", 0.1426, 0.5636, 0.993], ["O", 0.7427, 0.4561, 0.1144], ["O", 0.0189, 0.6982, 0.5861], ["O", 0.8583, 0.1748, 0.0635], ["Al", 0.9466, 0.7143, 0.9874], ["Al", 0.0242, 0.2243, 0.5455], ["Al", 0.7888, 0.1138, 0.9302], ["Al", 0.9974, 0.3756, 0.7752], ["O", 0.3226, 0.1291, 0.3926], ["O", 0.5033, 0.3053, 0.314], ["O", 0.6468, 0.2341, 0.1643], ["O", 0.5559, 0.8364, 0.0812], ["O", 0.1009, 0.1986, 0.2527], ["O", 0.1966, 0.6146, 0.761], ["O", 0.7866, 0.1314, 0.3216], ["Al", 0.7924, 0.8451, 0.2963], ["Al", 0.2295, 0.505, 0.8789], ["O", 0.3011, 0.3786, 0.9739], ["O", 0.3336, 0.2219, 0.1597], ["Al", 0.8818, 0.411, 0.0429], ["Zr", 0.5399, 0.3083, 0.4842], ["Al", 0.3477, 0.5668, 0.4926], ["Al", 0.0081, 0.1878, 0.1226], ["Zr", 0.7319, 0.3464, 0.7653], ["Zr", 0.0686, 0.3762, 0.3181], ["O", 0.4045, 0.6713, 0.3841], ["O", 0.7032, 0.4257, 0.3876]]}, "run_times": ["r²SCAN and HSE06 on the channel's crystal in our DFT code (8 atoms): 8 s on 16 vCPUs (Intel Xeon).", "melt and quench of the insulator on the channel with PET-MAD, 10 runs (284 atoms): 899 to 1,147 s each on 16 vCPUs (AMD EPYC, Intel Xeon).", "r²SCAN relaxation of the stack in our DFT code, 10 runs (380 atoms): 129 to 370 s each on 16 vCPUs (AMD EPYC, Intel Xeon).", "melt, quench and vibrations of the glass with PET-MAD, on its energy's gradient, 6 runs (117 atoms): 4,792 to 5,523 s each on 4 vCPUs (AMD EPYC).", "r²SCAN relaxation of the glass in our DFT code, 6 runs (117 atoms): 91 to 323 s each on 16 vCPUs (AMD EPYC, Intel Xeon).", "levels of the glass in our DFT code, once with HSE06 and twice with dielectric-dependent PBE0, 6 runs (117 atoms): 148 to 467 s each on 16 vCPUs (AMD EPYC, Intel Xeon)."]}